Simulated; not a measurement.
{"formula": "BaLaPd8B2", "space_group": "P6/mmm", "property": "electric field gradients and quadrupole couplings", "method": {"name": "r²SCAN", "program": "our DFT code", "known_error": "In our tests on 74 crystals, 83 quadrupole couplings of various elements lay typically 10% from the measured ones, and within 25% four times in five, though small ones can be far off."}, "notes": ["The gradients are for atoms at rest. Vzz is the tensor's principal value of largest size. A coupling is the size of eQVzz/h, for the isotope's tabulated quadrupole moment Q (Stone, IAEA, INDC(NDS)-0833, 2021). A site's number counts its element's sites in the structure's order."], "caution": "Some of these results are doubtful; see the notes after them.", "values": {"sites": {"Ba": {"Vzz_1e21_V_per_m2": 11.9, "asymmetry": 0.0, "isotope": "137Ba", "quadrupole_coupling_size_MHz": 67.7, "highest_NQR_line_MHz": 33.8}, "La": {"Vzz_1e21_V_per_m2": 21.6, "asymmetry": 0.0, "isotope": "139La", "quadrupole_coupling_size_MHz": 108, "highest_NQR_line_MHz": 23.1}, "Pd1": {"Vzz_1e21_V_per_m2": -8.05, "asymmetry": 0.0, "isotope": "105Pd", "quadrupole_coupling_size_MHz": 128, "highest_NQR_line_MHz": 38.5}, "Pd2": {"Vzz_1e21_V_per_m2": -10.9, "asymmetry": 1.0, "isotope": "105Pd", "quadrupole_coupling_size_MHz": 174, "highest_NQR_line_MHz": 46.1}, "B": {"Vzz_1e21_V_per_m2": -0.58, "asymmetry": 0.0, "Vzz_axis": "along c", "isotope": "11B", "quadrupole_coupling_size_MHz": 0.574, "highest_NQR_line_MHz": 0.287}}}, "structure": {"cell": {"a": 5.55, "c": 7.627}, "sites": [["Ba", "1a", 0, 0, 0], ["La", "1b", 0, 0, 0.5], ["Pd", "2c", "1/3", "2/3", 0], ["Pd", "6i", 0.5, 0, 0.3062], ["B", "2d", "1/3", "2/3", 0.5]], "relaxed_in": "r²SCAN", "starting_structure": "a calculated one, made by putting other elements into a structure from the Materials Project or the Crystallography Open Database and relaxing it with the learned potential PET-OMat"}, "ground_state": {"method": "r²SCAN", "program": "our DFT code", "energy_above_hull_meV_per_atom": 4, "magnetic_order": "none"}, "notes_on_the_results": {"notes": ["By Löwdin's projections, B's p orbital along the axis of Vzz holds 0.94 electrons, and the two across it 0.78 each on average. These counts move charge from anions to cations, so they compare only between sites with like neighbours, and to about 0.03 electron. In our tests an imbalance of under 0.2 electron followed the gradient poorly.", "The gradient at Pd1 and Pd2 is what is left of large parts that cancel. In our repeats of gradients over 0.3 × 10²¹ V/m² that passed our other checks, our DFT code's and VASP's sizes differed by over a quarter at 3 of 36 sites of Pd and 12 of 55 of Pt.", "At Ba, La, Pd1 and Pd2, a coarser mesh of k-points may change the gradient by up to a quarter, or by 0.04 × 10²¹ V/m² where it is small.", "Where the asymmetry is near 1, Vzz's sign and axis say little."]}, "run_times": {"this_property": ["Our DFT code, r²SCAN single point with electric field gradients (12 atoms, 1,296 k-points): 15 s on 16 vCPUs (AMD EPYC).", "Our DFT code, r²SCAN single point with electric field gradients (12 atoms, 567 k-points): 18 s on 4 vCPUs (AMD EPYC).", "Our DFT code, r²SCAN single point (12 atoms, 567 k-points): 29 s on 4 vCPUs (AMD EPYC).", "Together these used 7.1 vCPU-minutes."]}}